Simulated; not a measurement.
{"formula": "Cs6ReP4", "space_group": "P6_3mc", "property": "a calculation that gave no result", "of": {"calculation": "the spins' linear response", "settings": {"transition": "Curie", "functional": "r2SCAN"}}, "method": {"name": "the spins' linear response, for the crystal as relaxed in r²SCAN+rVV10", "program": "dft"}, "caution": "The crystal's structure or ground state is in some doubt; see the notes after the results.", "structure": {"cell": {"a": 10.758, "c": 8.544}, "sites": [["Cs", "6c", 0.1429, 0.8571, 0], ["Cs", "6c", 0.4636, 0.5364, 0.3095], ["Re", "2b", "1/3", "2/3", 0.709], ["P", "2b", "1/3", "2/3", 0.9739], ["P", "6c", 0.2187, 0.7813, 0.6241]], "relaxed_in": "r²SCAN+rVV10", "starting_structure": "a calculated one from the Alexandria database"}, "ground_state": {"method": "r²SCAN+rVV10", "program": "dft", "energy_above_hull_meV_per_atom": 0, "magnetic_order": "ferromagnetic", "kind_of_order_is_decided_in_this_method": false}, "notes_on_the_results": {"notes": ["The calculation in r²SCAN gave no ordering temperature. The response couldn't be completed, as happens where a moment dies on the finer mesh or the state is unstable, so there are no values.", "The remaining notes are on the crystal's structure and ground state.", "The magnetic order is undecided, since a rougher run with opposed spins, which are slight within the atomic spheres, ended near or below parallel spins and wasn't followed up. DFT often gives a metal weak moments that the real one lacks, so this one's may not be real.", "The ground state's Fermi level lies about 0.5 eV above a gap of about 0.4 eV, with 2 electrons between them for every 22 atoms."]}, "run_times": {"this_calculation": ["r²SCAN single point (22 atoms, 36 k-points, spin-polarised, light settings): 33 s on 16 vCPUs (Intel Xeon).", "r²SCAN single point with exchange couplings, stopped by an error (22 atoms, 150 k-points, spin-polarised): 3.6 min on 32 vCPUs (Intel Xeon).", "Together these used 2.1 vCPU-hours."]}}